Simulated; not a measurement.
{"formula": "K6FeBr8", "space_group": "I4/mmm", "property": "effective masses", "method": {"name": "r²SCAN+U+rVV10 without spin–orbit coupling or phonons, as the bare bands' conductivity masses, averaged over each edge's carriers at 300 K", "program": "The DFT code and BoltzTraP2 26.3.1"}, "notes": ["A carrier's mass is the harmonic mean over directions.", "The distance to the next band is the least at one k-point, among the states within 0.1 eV of the edge.", "The masses are averaged over magnetic domains.", "A density-of-states mass is that of one band with both spins which would hold as many carriers.", "The moments are held in their order, which a real crystal may have lost at 300 K. Another order, even of nearly the same energy, can halve or double a heavy mass.", "Values are capped at 50 mₑ. A heavier mass is only rough, and the interpolation's noise can make it far too light.", "These masses can depend strongly on the U, and with the same U two codes differed by a quarter in one of our tests. Real carriers in such a crystal may hop as small polarons, which are left out.", "Coordinates of k are in the reciprocal axes of the conventional cell.", "The remaining notes are on the crystal's structure and ground state.", "In our tests on five chlorides and bromides, the gap in r²SCAN with a U was up to 1.5 eV too narrow.", "r²SCAN+U+rVV10 can choose the wrong magnetic order, or give one to a crystal that really has none.", "With a U, an order of the d orbitals can distort a crystal far more than it really does."], "caution": "Some of these results are doubtful; see the notes after them.", "values": {"electron_mass_mₑ": 38, "electron_masses_by_direction_mₑ": {"in the ab plane": 30, "along c": "over 50"}, "electron_density_of_states_mass_mₑ": 6.9, "effective_density_of_conduction_states_at_300_K_per_cm3": 4.6e+20, "conduction_bottom_at": "zone-boundary point k = (0, 0, 1)", "distance_to_the_next_conduction_band_of_its_spin_eV": 0.24, "distance_to_the_conduction_bottom_of_the_other_spin_eV": 0.6, "hole_mass_mₑ": 40, "hole_masses_by_direction_mₑ": {"in the ab plane": 46, "along c": 31}, "hole_density_of_states_mass_mₑ": 7.0, "effective_density_of_valence_states_at_300_K_per_cm3": 4.7e+20, "valence_top_at": "zone-boundary point k = (0, 0, 1)", "distance_to_the_next_valence_band_of_its_spin_eV": 0.73, "distance_to_the_valence_top_of_the_other_spin_eV": 0.39}, "structure": {"cell": {"a": 9.111, "c": 12.896}, "sites": [["K", "4c", 0, 0.5, 0], ["K", "8f", 0.25, 0.25, 0.25], ["Fe", "2a", 0, 0, 0], ["Br", "4d", 0, 0.5, 0.25], ["Br", "4e", 0, 0, 0.2114], ["Br", "8h", 0.2086, 0.2086, 0]], "relaxed_in": "r²SCAN+U+rVV10 (U = 2.5 eV on Fe)", "starting_structure": "a calculated one, made by putting other elements into a structure from the Materials Project or the Crystallography Open Database and relaxing it with the learned potential PET-OMat"}, "ground_state": {"method": "r²SCAN+U+rVV10", "program": "dft", "energy_above_hull_meV_per_atom": 30, "magnetic_order": "ferromagnetic", "kind_of_order_is_decided_in_this_method": false}, "notes_on_the_results": {"notes": ["Electrons, whose edge lies at the zone-boundary point k = (0, 0, 1): 30.5 mₑ in the ab plane and 70 along c, with a harmonic mean of 37.5. Their density-of-states mass, that of one band with both spins which would hold as many carriers as all their valleys do, is 6.93 mₑ. At the edge's own wavevector, the next band of its spin lies 0.33 eV higher. Among the states within 0.1 eV of the edge, that vertical distance falls to about 0.24 eV. The other spin's edge lies about 0.60 eV higher.", "The remaining notes are on the crystal's structure and ground state.", "The crystal's structure is within 0.1 Å of space group Fm-3m.", "The crystal's relaxation began in space group Fm-3m with 15 atoms in the primitive cell, and didn't keep that symmetry.", "The magnetic order is undecided, since the lowest states are too close to rank with confidence. The spins lie 9.1 Å or more apart and hardly couple, so they would be paramagnetic at all but the lowest temperatures.", "The gap depends on the order: in r²SCAN+U+rVV10 and on the same k-points, another state, with opposed spins and no net moment, has a gap that is 0.05 eV wider."], "on_the_method": {"known_error": "We have no test on magnets or on bands as narrow as its electrons' and holes', whose masses depend strongly on the functional and the U, and whose real carriers often hop as small polarons."}}, "run_times": {"this_property": ["r²SCAN+U+rVV10 single point with band energies, 4 runs (15 atoms, 4×4×4 k-mesh, spin-polarised): from 14 s (bands at 32 k-points) to 2.8 min (bands at 320 k-points) on 16 vCPUs, summing to 5.3 min.", "BoltzTraP2, band interpolation and Boltzmann transport (15 atoms, 6 bands, 35 irreducible k-points): 3 s on 4 vCPUs (Intel Xeon).", "Together these used 86 vCPU-minutes."]}}